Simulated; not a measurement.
{"formula": "Sr2Ir4Sn3Sb", "space_group": "P-4m2", "property": "Mössbauer parameters", "of": {"nucleus": "119Sn"}, "method": {"name": "r²SCAN", "program": "dft", "known_error": "In our tests its isomer shifts missed 27 measured ones by 0.12 mm/s on average, and its splittings were typically a quarter off, and too large for tin(II)."}, "notes": ["The parameters are for atoms at rest. Velocities are for the γ ray of 23.87 keV. The splitting has the sign of eQVzz, for the excited level's tabulated quadrupole moment Q of −132 mb (Stone, IAEA, INDC(NDS)-0833, 2021). A site's number counts its element's sites in the structure's order.", "The isomer shift is against CaSnO₃ or SnO₂, from the density at the nucleus by a straight line that is fitted to the measured shifts of 27 sites. How well it ranks similar crystals hasn't been tested.", "Spin–orbit coupling is left out, which can move the gradients at and beside Ir, Sn and Sb. In our tests it moved some heavy elements' by next to nothing, and Bi's in Bi₂Se₃ by over half."], "values": {"sites": {"Sn1": {"isomer_shift_mm_per_s": 1.65, "quadrupole_splitting_mm_per_s": 0.72, "Vzz_1e21_V_per_m2": -8.63, "asymmetry": 0, "Vzz_axis": "along c"}, "Sn2": {"isomer_shift_mm_per_s": 1.54, "quadrupole_splitting_mm_per_s": 0.65, "Vzz_1e21_V_per_m2": -7.78, "asymmetry": 0.04, "Vzz_axis": "along c (towards a neighbouring Ir)"}}, "mean_isomer_shift_mm_per_s": 1.58}, "structure": {"cell": {"a": 4.551, "c": 10.739}, "sites": [["Sr", "2g", 0, 0.5, 0.2442], ["Ir", "1a", 0, 0, 0], ["Ir", "1b", 0.5, 0.5, 0], ["Ir", "2g", 0, 0.5, 0.6256], ["Sn", "1c", 0.5, 0.5, 0.5], ["Sn", "2g", 0, 0.5, 0.8716], ["Sb", "1d", 0, 0, 0.5]], "relaxed_in": "r²SCAN", "starting_structure": "a calculated one from the Alexandria database"}, "ground_state": {"method": "r²SCAN", "program": "dft", "energy_above_hull_meV_per_atom": 31, "magnetic_order": "none"}, "notes_on_the_results": {"notes": ["By Löwdin's projections, Sn1's valence shell holds 1.35 s and 2.64 p electrons, of which the p orbital along the axis of Vzz holds 0.98 electrons, and the two across it 0.83 each on average; Sn2's valence shell holds 1.32 s and 2.79 p electrons, of which the p orbital along the axis of Vzz holds 0.97 electrons, and the two across it 0.91 each on average. These counts move charge from anions to cations, so they compare only between sites with like neighbours, and to about 0.03 electron. In our tests an imbalance of under 0.2 electron followed the gradient poorly. In a few test crystals an s electron was worth about +3.6 mm/s of shift, and a p electron −0.4."]}, "run_times": {"this_property": ["r²SCAN single point with electric field gradients (10 atoms, 1,800 k-points): 30 s on 16 vCPUs (AMD EPYC).", "r²SCAN single point with electric field gradients (10 atoms, 784 k-points): 58 s on 4 vCPUs (AMD EPYC).", "r²SCAN single point (10 atoms, 384 k-points): 51 s on 4 vCPUs (AMD EPYC).", "Together these used 15 vCPU-minutes."]}}